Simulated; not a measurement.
{"formula": "Gd2ReB6", "space_group": "Pbam", "property": "magnetic ground state among collinear orders", "method": {"name": "r²SCAN", "program": "dft", "known_error": "On compounds whose moments are Gd's in our tests, it told rightly whether a magnet has a net moment or is an antiferromagnet in 74 of 88, and gave a net moment to 14 of the 68 antiferromagnets. Its competing phases and elements may have used any of our builds. Put on one zero, their energies agreed within 0.13 meV per atom in nine of ten, but about one magnetic run in fifty ended in another state."}, "notes": ["The moments are spins alone, and a site's is that within a sphere whose radius is about 0.4 of its atom's shortest bond.", "A label such as Gd1 counts that element's sites, in the structure's order.", "The values with spin–orbit coupling rest on a further run, with no atom moved and the spins started along c. All the others leave it out.", "r²SCAN can choose the wrong magnetic order in a metal."], "caution": "Some of these results are doubtful; see the notes after them.", "structure": {"cell": {"a": 9.222, "b": 11.602, "c": 3.714}, "sites": [["Gd", "4g", 0.0574, 0.1301, 0], ["Gd", "4g", 0.1757, 0.414, 0], ["Re", "4g", 0.1384, 0.6792, 0], ["B", "4h", 0.0162, 0.2882, 0.5], ["B", "4h", 0.0536, 0.5677, 0.5], ["B", "4h", 0.1014, 0.9716, 0.5], ["B", "4h", 0.1311, 0.8134, 0.5], ["B", "4h", 0.2094, 0.2343, 0.5], ["B", "4h", 0.2476, 0.5822, 0.5]], "relaxed_in": "r²SCAN", "starting_structure": "a calculated one from the Open Quantum Materials Database"}, "values": {"magnetic_order": "ferromagnetic", "kind_of_order_is_decided_in_this_method": false, "net_moment_μB_per_formula_unit": 13.88, "magnetisation_T": 1.63, "site_moments_μB": {"Gd1": 6.94, "Gd2": 6.99, "Re": -0.16}, "spin_polarisation_at_fermi_level_percent": -1, "with_spin_orbit": {"sizes_of_spin_moments_μB": {"Gd": 6.94, "Re": 0.14}, "net_spin_moment_μB_per_formula_unit": 13.88}, "without_it_on_the_same_k_points": {"sizes_of_spin_moments_μB": {"Gd": 6.97, "Re": 0.16}, "net_spin_moment_μB_per_formula_unit": 13.89}, "list_of_orders": [{"order": "parallel spins", "energy_meV_per_magnetic_atom": 0}, {"order": "spins opposed in none of the Gd1–Gd1 pairs at 3.20 Å, none of the Gd1–Gd2 pairs at 3.47 Å, all of the Gd1–Gd1 pairs at 3.71 Å and none of the Gd2–Gd2 pairs at 5.96 Å", "energy_meV_per_magnetic_atom": 4.0}, {"order": "spins opposed in none of the Gd1–Gd1 pairs at 3.20 Å, 1/4 of the Gd1–Gd2 pairs at 3.47 Å, none of the Gd1–Gd1 pairs at 3.71 Å and half of the Gd2–Gd2 pairs at 5.96 Å", "energy_meV_per_magnetic_atom": 4.2}, {"order": "spins opposed in all of the Gd1–Gd1 pairs at 3.20 Å, half of the Gd1–Gd2 pairs at 3.47 Å, none of the Gd1–Gd1 pairs at 3.71 Å and none of the Gd2–Gd2 pairs at 5.96 Å", "energy_meV_per_magnetic_atom": 7.9}]}, "ground_state": {"method": "r²SCAN", "program": "dft", "energy_above_hull_meV_per_atom": 0}, "notes_on_the_results": {"notes": ["By their coarse meshes of k-points, the list's energies can be several meV off.", "The polarisation is averaged over about 0.1 eV, and is negative since it favours the minority spin.", "The magnetic order is undecided, since the lowest states are too close to rank with confidence. One of them has opposed spins and no net moment, and the values are for another.", "This is the lowest state found from 53 collinear starts. The list's distances and energies, per Gd, are from rougher runs with fewer k-points, on the structure relaxed from parallel spins. With the two compared states relaxed and with the full k-points, the best other state lies 3.5 meV per Gd higher. The list leaves out further states, from +5.1 up."]}}